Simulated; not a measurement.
{"formula": "CsCa2Cr2H11", "space_group": "I4/mmm", "property": "altermagnetism and spin splitting", "method": {"name": "r²SCAN", "program": "dft", "known_error": "Its classing of a given order agreed with a second analysis for all 137 antiferromagnets in our tests, so it is as sure as the calculated order and structure."}, "notes": ["The remaining notes are on the crystal's structure and ground state.", "r²SCAN can choose the wrong magnetic order, or give one to a crystal that really has none."], "caution": "The crystal's structure or ground state is in some doubt; see the notes after the results.", "values": {"is_altermagnet": false, "largest_spin_moment_within_a_sphere_μB": 2.04}, "structure": {"cell": {"a": 5.361, "c": 14.034}, "sites": [["Cs", "2a", 0, 0, 0], ["Ca", "4d", 0, 0.5, 0.25], ["Cr", "4e", 0, 0, 0.3724], ["H", "2b", 0, 0, 0.5], ["H", "4e", 0, 0, 0.2522], ["H", "16m", 0.2231, 0.2231, 0.3551]], "relaxed_in": "r²SCAN", "starting_structure": "a calculated one, made by putting other elements into a structure from the Materials Project or the Crystallography Open Database and relaxing it with the learned potential PET-OMat"}, "ground_state": {"method": "r²SCAN", "program": "dft", "energy_above_hull_meV_per_atom": 0, "magnetic_order": "antiferromagnetic"}, "notes_on_the_results": {"notes": ["In the calculated order, spins are opposed in all of the Cr–Cr pairs at 3.58 Å and in all at 5.12 Å. The real crystal's pattern can be another.", "It isn't an altermagnet, since an inversion takes one spin's atoms to the other's, which makes the two spins' bands the same at every k-point. None of the orders that were searched is one.", "The remaining notes are on the crystal's structure and ground state.", "Without a U, the gap in r²SCAN of a compound with moments on an open d shell can be several times too narrow."]}}